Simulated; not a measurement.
{"formula": "Cu4Zr7S16", "space_group": "R3m", "property": "point defect", "of": {"defect": "interstitial Cu"}, "method": {"name": "r²SCAN supercell at one k-point, searched from several starting structures in PBEsol, corrected for its size, and set against HSE06's band edges", "program": "VASP 6.6.1, with our DFT code for the band edges and the permittivity, and pydefect 0.10.1 for the correction"}, "notes": ["Charges from +3 to −1 were calculated, in a supercell of 81 atoms whose images lie 12.7 Å apart. There, at one mean-value k-point, away from Γ, VASP relaxed nine defect structures with PBEsol, and then, with r²SCAN, the best at each charge that the defect held. A relaxation stops, often at its first step in the second functional, once it is predicted to gain under 4 meV more in the first or 8 meV in the second, and that gain is counted. One that runs out of steps may have up to 50 meV left. The size correction (after Kumagai and Oba) uses a static permittivity of 18 to 30 by axis, from our DFT code's perturbation theory with r²SCAN. That functional gives this crystal a direct gap of only 0.46 eV, so the permittivity is a rough one, from a coarse k-mesh that avoids the points of high symmetry.", "Where Cu has a partly filled d or f shell, its levels are less sure, since r²SCAN misplaces such a shell.", "Only its likeliest places were calculated, so a lower one may have been missed. Only the nearest neighbours are listed, so longer bonds may be left out.", "The remaining notes are on the crystal's structure and ground state.", "r²SCAN puts Cu's and Ag's filled d levels too high, so such a compound's gap is typically 0.6 to 1.1 eV too narrow, and can close."], "caution": "Some of these results are doubtful; see the notes after them.", "structure": {"cell": {"a": 7.424, "c": 35.788}, "sites": [["Cu", "3a", 0, 0, 0], ["Cu", "3a", 0, 0, 0.119], ["Cu", "3a", 0, 0, 0.2866], ["Cu", "3a", 0, 0, 0.6202], ["Zr", "3a", 0, 0, 0.8099], ["Zr", "9b", 0.1616, 0.8384, 0.3891], ["Zr", "9b", 0.1676, 0.8324, 0.8931], ["S", "3a", 0, 0, 0.1845], ["S", "3a", 0, 0, 0.4304], ["S", "3a", 0, 0, 0.6838], ["S", "3a", 0, 0, 0.9341], ["S", "9b", 0.1612, 0.8388, 0.7658], ["S", "9b", 0.1678, 0.8322, 0.2642], ["S", "9b", 0.1694, 0.8306, 0.0176], ["S", "9b", 0.1743, 0.8257, 0.5178]], "relaxed_in": "r²SCAN", "starting_structure": "a guess, made by putting other elements into another crystal's structure, and relaxing or resizing it with learned potentials"}, "values": {"host_band_gap_eV": 1.09, "stable_charges": [1, 0], "transition_levels": [{"charges": "+1/0", "above_valence_band_eV": 1.08, "below_conduction_band_eV": 0.01, "kind": "shallow donor"}], "formation_energy_with_fermi_level_at_valence_band_top_eV": {"+1": -1.35, "0": -0.27}, "formation_energy_with_fermi_level_in_mid_gap_eV": -0.81, "growth_for_these_energies": {"favours_the_defect": "most", "chemical_potentials_from_elements_at_0_K_eV": {"Cu": 0.0}, "in_equilibrium_with": ["elemental Cu"]}, "opposite_growth": {"chemical_potentials_from_elements_at_0_K_eV": {"Cu": -0.32}, "in_equilibrium_with": ["solid ZrS₂ from the Materials Project", "solid ZrS₃ from the Materials Project"], "adds_to_formation_energy_eV": 0.32}}, "ground_state": {"method": "r²SCAN", "program": "our DFT code", "energy_above_hull_meV_per_atom": 0, "magnetic_order": "none"}, "notes_on_the_results": {"notes": ["Its formation energy is below zero at every Fermi level, so either the crystal takes up this defect in bulk, or a competing phase that would limit it isn't listed.", "Aligned by the mean electrostatic potential, HSE06's valence-band top lies 0.50 eV below r²SCAN's, and its conduction-band bottom 0.13 eV above r²SCAN's, whose gap is 0.46 eV with the supercell's settings. Unless it is said below, a deep level stays put while those edges move, so its depth changes by that edge's shift.", "The level (+1/0) is shallow: no deeper state of its electron was found by a search that began in PBEsol, and a hydrogen-like model with a calculated band mass of 0.37 free-electron masses binds it by under 0.01 eV.", "At a charge of +1, it has 4 S at 2.31 Å."], "on_the_method": {"known_error": "This sort of defect wasn't checked systematically, but donors' levels deeper than 0.1 eV were 0.4 eV from measured ones on average, and anion vacancies' 0.6 eV; formation energies were 0.5 eV off for Schottky and Frenkel pairs, nearly all in halides, and a like calculation of neutral oxygen vacancies was 0.8 eV off."}}, "run_times": {"this_property": ["Our DFT code, r²SCAN single point (27 atoms, 25 k-points): 12 s on 4 vCPUs (AMD EPYC).", "Our DFT code, HSE06 single point (27 atoms, 32 k-points): 97 s on 32 vCPUs (Intel Xeon).", "Our DFT code, r²SCAN single point with band energies (27 atoms, 32 k-points, bands at 4 k-points): 12 s on 4 vCPUs (AMD EPYC).", "Our DFT code, r²SCAN DFPT permittivity and Born charges with their ground state (27 atoms, 25 k-points): 15 min on 16 vCPUs (AMD EPYC).", "Our DFT code, r²SCAN DFPT Γ-point phonons with their ground state (27 atoms, 25 k-points): 4.1 h on 16 vCPUs (Intel Xeon).", "pydefect, finite-size charge corrections, 9 runs: 2 to 3 s each on 4 vCPUs (AMD EPYC), summing to 19 s.", "Its runs, timed or not, include those on the perfect crystal, and any on an element, but not those behind its hull of competing phases."]}}